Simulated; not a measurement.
{"formula": "Sr2Cu3AuSb4", "space_group": "P-4m2", "property": "Mössbauer parameters", "of": {"nucleus": "121Sb"}, "method": {"name": "r²SCAN", "program": "dft", "known_error": "In our tests its isomer shifts missed 16 measured ones by 0.5 mm/s on average, and its quadrupole couplings missed 83 measured ones of various elements, three of them Sb's, by 10% in the median."}, "notes": ["The parameters are for atoms at rest. Velocities are for the γ ray of 37.13 keV. The coupling is eQVzz, for the ground level's tabulated quadrupole moment Q of −543 mb (Stone, IAEA, INDC(NDS)-0833, 2021). A site's number counts its element's sites in the structure's order.", "The isomer shift is against InSb, from the density at the nucleus by a straight line that is fitted to the measured shifts of 16 sites. In our tests that line put InSb itself at +0.47 mm/s, and not at zero. How well it ranks similar crystals hasn't been tested.", "Spin–orbit coupling is left out, which can move the gradients at and beside Au and Sb. In our tests it moved some heavy elements' by next to nothing, and Bi's in Bi₂Se₃ by over half."], "values": {"sites": {"Sb1": {"isomer_shift_mm_per_s": -1.25, "quadrupole_coupling_mm_per_s": 11.97, "Vzz_1e21_V_per_m2": -27.3, "asymmetry": 0, "Vzz_axis": "along c"}, "Sb2": {"isomer_shift_mm_per_s": -1.28, "quadrupole_coupling_mm_per_s": 12.21, "Vzz_1e21_V_per_m2": -27.8, "asymmetry": 0, "Vzz_axis": "along c"}, "Sb3": {"isomer_shift_mm_per_s": 1.51, "quadrupole_coupling_mm_per_s": -3.18, "Vzz_1e21_V_per_m2": 7.25, "asymmetry": 0.25, "Vzz_axis": "at right angles to c"}}, "mean_isomer_shift_mm_per_s": 0.12}, "structure": {"cell": {"a": 4.623, "c": 10.868}, "sites": [["Sr", "2g", 0, 0.5, 0.2412], ["Cu", "1a", 0, 0, 0], ["Cu", "2g", 0, 0.5, 0.6269], ["Au", "1b", 0.5, 0.5, 0], ["Sb", "1c", 0.5, 0.5, 0.5], ["Sb", "1d", 0, 0, 0.5], ["Sb", "2g", 0, 0.5, 0.8622]], "relaxed_in": "r²SCAN", "starting_structure": "a calculated one from the Alexandria database"}, "ground_state": {"method": "r²SCAN", "program": "dft", "energy_above_hull_meV_per_atom": 43, "magnetic_order": "none"}, "notes_on_the_results": {"notes": ["By Löwdin's projections, Sb1's valence shell holds 1.70 s and 3.62 p electrons, of which the p orbital along the axis of Vzz holds 1.42 electrons, and the two across it 1.10 each on average; Sb2's valence shell holds 1.70 s and 3.62 p electrons, of which the p orbital along the axis of Vzz holds 1.42 electrons, and the two across it 1.10 each on average; Sb3's valence shell holds 1.56 s and 3.97 p electrons, of which the p orbital along the axis of Vzz holds 1.28 electrons, and the two across it 1.35 each on average. These counts move charge from anions to cations, so they compare only between sites with like neighbours, and to about 0.03 electron. In our tests such counts followed large changes of a gradient, but not always those of about 10%. In a few test crystals an s electron was worth about −19 mm/s of shift, and a p electron +1."]}, "run_times": {"this_property": ["r²SCAN single point with electric field gradients (10 atoms, 1,620 k-points): 33 s on 16 vCPUs (AMD EPYC).", "r²SCAN single point with electric field gradients (10 atoms, 784 k-points): 57 s on 4 vCPUs (AMD EPYC).", "r²SCAN single point (10 atoms, 384 k-points): 53 s on 4 vCPUs (AMD EPYC).", "Together these used 16 vCPU-minutes."]}}